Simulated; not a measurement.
{"formula": "CsCe(CO3)2", "space_group": "C2/c", "property": "magnetic ordering temperature, exchange couplings and magnons", "method": {"name": "r²SCAN+U (U = 1 eV on Ce) fit to collinear orders' energies, with a classical Monte Carlo", "program": "The DFT code and UppASD 6.0.2", "known_error": "Our tests had too few crystals with such spins to give its error."}, "notes": ["These values belong to the calculated collinear order, which may well not be the real one, and another order would have others.", "The couplings are from the energies of collinear orders, with the relaxed crystal held. 15 runs were made, in cells of up to 40 atoms. The k-meshes have 18 to 36 points.", "The remaining notes are on the crystal's structure and ground state.", "In our tests on UO₂, CeO₂ and CeF₃, the gap in r²SCAN+U was about 1 to 3 eV too narrow (against the measured gaps in Chen and Kaltsoyannis, J. Phys. Chem. C 126, 11426, 2022; Lukens et al., Chemical Science, 2023; and Itoh et al., Journal of Luminescence, 2009).", "r²SCAN+U can choose the wrong magnetic order, or give one to a crystal that really has none."], "caution": "The crystal's structure or ground state is in some doubt; see the notes after the results.", "structure": {"cell": {"a": 9.268, "b": 9.67, "c": 7.472, "beta": 111.61}, "sites": [["Cs", "4e", 0, 0.1066, 0.25], ["Ce", "4e", 0, 0.6043, 0.25], ["C", "8f", 0.2227, 0.3799, 0.2456], ["O", "8f", 0.0885, 0.3821, 0.1037], ["O", "8f", 0.1768, 0.2129, 0.7424], ["O", "8f", 0.2477, 0.4749, 0.3733]], "relaxed_in": "r²SCAN+U (U = 1 eV on Ce)", "starting_structure": "a calculated one from the Alexandria database"}, "values": {"curie_temperature_K": null}, "ground_state": {"method": "r²SCAN+U", "program": "dft", "energy_above_hull_meV_per_atom": 0, "magnetic_order": "ferromagnetic", "kind_of_order_is_decided_in_this_method": false}, "notes_on_the_results": {"notes": ["Because of the f moments of Ce, none of the figures below is given as a value.", "They are fitted to E = −Σ J e·e over pairs of unit vectors, so a positive J favours parallel spins. There are 6 couplings, out to 8.5 Å, which take in those of longer bonds. Of the couplings, 2 are too small to tell from none, and taken as none. The fit has no separate term for one bond within that reach, at 8.34 Å, so its coupling is either missing or taken in by others. The fit misses the energies by 0.00 meV per spin, where those energies span 0.03 meV per spin. The spins are Ce 1.0 μB, by the orders' net moments. Spin–orbit coupling is left out, and the functional describes the f moments of Ce badly, so what follows may be far from the truth.", "No coupling reaches 0.01 meV, so its spins are as good as free, and there are no values.", "The remaining notes are on the crystal's structure and ground state.", "The magnetic order is undecided, since the lowest states are too close to rank with confidence."]}, "run_times": {"this_property": ["r²SCAN+U single point, 2 runs (20 atoms, 36 k-points, spin-polarised): 58 to 85 s each on 4 vCPUs (Intel Xeon).", "r²SCAN+U single point, 13 runs (40 atoms, spin-polarised): from 28 s (20 k-points) to 53 s (18 k-points) on 16 vCPUs (Intel Xeon), summing to 9.1 min.", "Together these used 2.6 vCPU-hours."]}}